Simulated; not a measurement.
{"formula": "Ba3Te4O11", "space_group": "P-1", "property": "surface energy and band edges", "of": {"face": "(0 1 -1)", "termination": "O, with O at 0.20 Å, half a plane of O at 0.47 Å, Te at 0.68 Å and Te at 1.50 Å beneath it as cut"}, "method": {"name": "r²SCAN on a slab, with HSE06 for the band edges that are marked so", "program": "dft", "known_error": "In our tests on ten faces, ionisation energies were on average 0.4 eV off in HSE06 and 0.8 in r²SCAN, and up to 1.1 and 1.7 too low (MgO), and seven faces' affinities 0.3 and 0.4 eV off on average, and up to 0.9 and 1.2; the surface energy is untested."}, "notes": ["The cut isn't flat, but goes round some atoms.", "The cut breaks 6.6 Ba–O (2.64 to 3.01 Å) and 2.2 Te–O (2.25 Å) bonds per nm², besides 2.2 Ba–O (3.36 Å) contacts, for the two new faces together.", "The slab is bare and stoichiometric. A learned potential (PET-OMat) chose its cut and starting positions, from which r²SCAN relaxed it, with its middle held. A reconstruction may have been missed.", "The values leave out spin–orbit coupling.", "The remaining notes are on the crystal's structure and ground state.", "The gap in r²SCAN is typically 20 to 30% too narrow, by our tests."], "caution": "Some of these results are doubtful; see the notes after them.", "values": {"surface_energy_J_per_m2": 0.33, "ionisation_energy_eV": 6.05, "electron_affinity_eV": 2.37, "ionisation_energy_hse06_eV": 6.54, "electron_affinity_hse06_eV": 2.09, "gap_at_face_eV": 3.68, "tensile_surface_stress_averaged_over_directions_N_per_m": 0.2, "outer_atoms_move_out_from_slab_middle_A": {"O": -0.31}}, "structure": {"cell": {"a": 7.948, "b": 9.518, "c": 10.079, "alpha": 97.93, "beta": 110.9, "gamma": 103.06}, "sites": [["Ba", "2i", 0.1416, 0.4089, 0.1767], ["Ba", "2i", 0.2839, 0.5432, 0.6269], ["Ba", "2i", 0.3097, 0.015, 0.1131], ["Te", "2i", 0.0497, 0.7596, 0.2829], ["Te", "2i", 0.0776, 0.8773, 0.7029], ["Te", "2i", 0.4391, 0.1935, 0.5387], ["Te", "2i", 0.4716, 0.3078, 0.943], ["O", "2i", 0.0039, 0.0573, 0.1535], ["O", "2i", 0.0581, 0.6771, 0.1082], ["O", "2i", 0.0657, 0.602, 0.3721], ["O", "2i", 0.1474, 0.2787, 0.4129], ["O", "2i", 0.2097, 0.7601, 0.8051], ["O", "2i", 0.264, 0.3518, 0.8104], ["O", "2i", 0.334, 0.8658, 0.3606], ["O", "2i", 0.4, 0.3156, 0.1], ["O", "2i", 0.405, 0.1023, 0.8787], ["O", "2i", 0.4612, 0.6075, 0.3608], ["O", "2i", 0.4817, 0.2069, 0.372]], "relaxed_in": "r²SCAN", "starting_structure": "a measured one from the Crystallography Open Database", "slab": {"atoms": 108, "thickness_A": 22.1, "surface_cell": {"a": 7.95, "b": 11.73, "gamma": 100.8}}}, "ground_state": {"method": "r²SCAN", "program": "dft", "energy_above_hull_meV_per_atom": 0, "magnetic_order": "none"}, "notes_on_the_results": {"notes": ["Relaxing moves O atoms by up to 2.4 Å, so the values are of a face that has rearranged, and may no longer end as it was cut."]}, "run_times": {"this_property": ["The learned potential PET-OMat, first guess at the structure, which DFT may not use (36 atoms): 11 s on 4 vCPUs (AMD EPYC).", "The learned potential PET-OMat, screening and relaxations of candidate slabs, 4 runs: from 3.1 min (at most 128 atoms, 1 face) to 12 min (at most 128 atoms, 12 faces) on 16 vCPUs (AMD EPYC), summing to 24 min.", "r²SCAN relaxation in a fixed cell, 10 runs (6 k-points, cell with vacuum): from 52 s (72 atoms, 12 steps) to 2.6 min (108 atoms, 11 steps) on 16 vCPUs (AMD EPYC), summing to 16 min.", "r²SCAN single point, 17 runs: from 12 s (36 atoms, 18 k-points) to 85 s (108 atoms, 9 k-points, cell with vacuum) on 16 vCPUs (AMD EPYC), summing to 10 min.", "r²SCAN single point with band energies, 6 runs: from 10 s (36 atoms, 12 k-points, bands at 1 k-point) to 3.3 min (108 atoms, 6 k-points, bands at 17 k-points, cell with vacuum) on 16 vCPUs (AMD EPYC), summing to 13 min.", "HSE06 single point with band energies (36 atoms, 12 k-points, bands at 4 k-points): 36 s on 32 vCPUs (AMD EPYC).", "HSE06 single point, 4 runs (72 atoms, 4 k-points, cell with vacuum): 2.3 to 3.4 min each on 16 vCPUs, summing to 11 min.", "Together these used 20 vCPU-hours.", "These runs were for 5 cuts of its faces together."]}}